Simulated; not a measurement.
{"material": "amorphous Si₇₆H₁₀N₇O₇ at 2.179 g/cm³", "family": "covalent amorphous films", "design": {"base": "Si", "second": "N", "second_percent": 7, "third": "O", "third_percent": 7, "fourth": "H", "fourth_percent": 10, "packing": 92}, "nominal_atomic_percent": {"H": 10.0, "N": 7.0, "O": 7.0, "Si": 76.0}, "method": "One cell of this glass, which learned potentials quenched from the melt and DFT then relaxed. One cell's values scatter about the glass's. Springs hindered gas molecules from forming while it was hot, and O from bonding to C or H. The density is an input. So fast a quench leaves far more dangling bonds than a real film has, and the composition may really crystallise or unmix. VASP then calculated the cells in r²SCAN+rVV10 at one k-point, without spin. A cell counts as relaxed if no force is over 0.15 eV/Å. A learned potential proposes how the ions follow a strain or a field, and directions in which it slides are pinned. That can leave one cell's modulus a fifth too high. The moduli are Voigt's averages, an upper bound. Neighbours are counted within 0.4 Å of the sum of their covalent radii but not across four-membered rings, and their means are over the atoms other than hydrogen. The mean bond length averages each kind of bond's median, and leaves out bonds to hydrogen. The formation energy is from the elements' crystals and molecules, whose runs had their own cutoff and k-meshes, with no correction. The electrons' responses are plain r²SCAN's. The spectrum is of independent electrons on a finer mesh, with the empty bands raised by HSE06's shift. The index is at 633 nm, from ε∞ in a finite field, with that spectrum's dispersion. A defect's absorption can pull a cell's index below √ε∞.", "check_against_measurements": {"summary": "Against measurements on deposited films, at their measured densities, this method's mean error, and its root-mean-square error in a change, were: Young's modulus 15% high and 31% (9 cases, and 4 with no value); index 31% high and 76% (10 cases, and 7 with no value); dielectric constant κ 4% low and 23% (13 cases, and 1 with no value). Over amorphous materials of all sorts, they were 1% high and 2% for 50 bond lengths, and 1% high and 13% for 53 coordination numbers. The index did no better than predicting no change. No formation energy or thermal conductivity was compared.", "properties": {"Young's modulus": {"bar": "missed, with an error in a change of 31%, against a bar of 22% and 143% for predicting no change", "least_change_taken_as_resolved": "37%"}, "dielectric constant κ": {"bar": "missed, with an error in a change of 23%, against a bar of 15% and 40% for predicting no change", "least_change_taken_as_resolved": "27%"}, "mean bond length": {"bar": "missed, with an error in a change of 2.7% among films, against a bar of 2% and 22% for predicting no change", "least_change_taken_as_resolved": "4%"}, "mean coordination number": {"bar": "missed, with an error in a change of 13% (15% among films), against a bar of 10% and 69% for predicting no change", "least_change_taken_as_resolved": "17%"}}, "failed": {"refractive index": "an error in a change of 76%, against a bar of 3.5% and 18% for predicting no change"}}, "atoms_in_the_cell": {"H": 11, "N": 7, "O": 7, "Si": 80}, "density_g_per_cm3": 2.179, "youngs_modulus_gpa": 88.22, "mean_coordination": 3.713, "mean_bond_length_angstrom": 2.235, "formation_energy_ev_per_atom": -0.135, "pressure_gpa": -0.876, "bulk_modulus_gpa": 60.515, "shear_modulus_gpa": 35.091, "failures": [], "structure_from_the_learned_potential": {"cubic_cell_side_angstrom": 12.344, "positions_angstrom": {"H": [[10.042, 4.692, 5.199], [9.981, 2.838, 3.674], [10.253, 5.908, 1.258], [8.569, 1.327, 1.131], [8.632, 3.411, 12.337], [8.516, 11.099, 1.32], [5.98, 9.019, 9.689], [8.432, 4.157, 2.711], [7.724, 4.637, 8.763], [11.796, 3.951, 1.748], [5.376, 1.177, 5.004]], "N": [[2.4, 3.712, 5.589], [11.857, 2.935, 1.791], [2.117, 3.359, 2.551], [11.034, 0.609, 2.885], [3.97, 5.919, 6.799], [7.382, 11.362, 3.725], [0.066, 2.62, 4.502]], "O": [[6.97, 6.507, 11.145], [9.297, 5.366, 10.622], [7.772, 6.292, 1.313], [9.247, 7.604, 11.963], [8.805, 10.157, 9.643], [8.413, 7.554, 9.372], [5.63, 5.061, 0.441]], "Si": [[3.206, 10.092, 9.198], [10.55, 4.751, 9.745], [2.759, 10.662, 0.948], [1.82, 11.342, 5.314], [11.028, 0.204, 6.954], [1.694, 0.179, 1.906], [3.647, 4.011, 1.973], [4.877, 9.319, 4.567], [5.37, 1.631, 8.363], [1.664, 3.241, 7.132], [11.649, 9.534, 2.042], [6.289, 4.72, 8.386], [3.261, 2.396, 8.705], [4.852, 0.884, 3.63], [5.564, 2.664, 2.217], [9.546, 0.995, 10.531], [8.911, 7.516, 4.919], [1.49, 7.796, 5.891], [0.334, 0.065, 8.63], [5.268, 7.414, 3.268], [11.305, 8.248, 8.562], [8.659, 10.664, 2.744], [5.128, 12.144, 11.627], [5.722, 11.113, 3.279], [1.704, 10.871, 7.576], [5.414, 9.941, 8.655], [8.285, 9.209, 6.526], [10.202, 11.886, 3.936], [9.598, 8.534, 2.869], [0.333, 8.822, 10.349], [5.948, 8.866, 6.65], [2.545, 7.957, 9.753], [1.088, 6.257, 0.261], [3.232, 6.96, 11.839], [1.034, 5.076, 8.421], [11.842, 11.031, 5.356], [4.952, 3.495, 10.122], [2.782, 11.509, 11.022], [0.667, 2.424, 11.474], [0.33, 6.33, 4.553], [11.492, 0.454, 11.8], [11.256, 2.27, 3.235], [2.605, 6.655, 7.665], [8.514, 6.765, 10.755], [1.589, 8.965, 2.337], [1.529, 6.55, 2.593], [10.405, 2.554, 9.027], [7.253, 3.939, 3.582], [9.248, 6.997, 1.164], [5.861, 1.994, 12.18], [0.298, 11.164, 10.563], [1.165, 2.445, 1.381], [2.587, 0.689, 3.993], [12.252, 8.241, 0.161], [1.892, 1.159, 10.018], [8.139, 0.182, 4.865], [12.011, 2.352, 6.166], [3.877, 4.647, 5.586], [9.103, 8.853, 8.677], [7.779, 2.491, 5.39], [10.615, 6.01, 5.592], [0.051, 9.333, 6.859], [1.781, 2.825, 4.201], [8.791, 11.564, 6.897], [2.568, 9.336, 4.489], [5.675, 6.463, 6.842], [4.952, 8.08, 0.935], [6.109, 12.016, 9.453], [6.462, 6.451, 0.344], [5.124, 10.468, 1.04], [5.873, 3.169, 6.647], [4.126, 4.762, 12.067], [9.814, 2.427, 6.806], [11.786, 11.969, 1.65], [8.208, 1.995, 12.191], [11.266, 5.998, 7.893], [3.65, 5.798, 3.454], [6.85, 6.171, 4.577], [0.346, 4.689, 10.773], [8.402, 11.722, 9.237]]}}, "structure_relaxed_by_dft": {"cubic_cell_side_angstrom": 12.344, "positions_angstrom": {"H": [[9.99, 4.717, 5.241], [9.943, 2.873, 3.649], [10.241, 5.848, 1.357], [8.63, 1.351, 1.172], [8.674, 3.442, 0.047], [8.514, 11.096, 1.27], [6.01, 9.028, 9.689], [8.432, 4.108, 2.635], [7.745, 4.62, 8.715], [11.56, 3.818, 1.433], [5.331, 1.123, 5.058]], "N": [[2.406, 3.691, 5.592], [11.856, 2.908, 1.776], [2.119, 3.367, 2.546], [11.031, 0.619, 2.926], [3.996, 5.925, 6.782], [7.369, 11.415, 3.684], [0.034, 2.649, 4.496]], "O": [[6.992, 6.514, 11.172], [9.262, 5.323, 10.587], [7.756, 6.309, 1.348], [9.309, 7.53, 11.993], [8.843, 10.192, 9.672], [8.449, 7.585, 9.418], [5.655, 5.042, 0.463]], "Si": [[3.22, 10.093, 9.2], [10.515, 4.728, 9.704], [2.758, 10.73, 0.959], [1.808, 11.32, 5.292], [11.004, 0.201, 6.953], [1.674, 0.208, 1.918], [3.655, 4.009, 1.979], [4.88, 9.344, 4.568], [5.369, 1.642, 8.38], [1.654, 3.226, 7.144], [11.633, 9.551, 2.091], [6.298, 4.726, 8.374], [3.24, 2.376, 8.724], [4.808, 0.883, 3.667], [5.559, 2.655, 2.26], [9.559, 1.05, 10.553], [8.933, 7.559, 4.926], [1.481, 7.762, 5.837], [0.32, 0.013, 8.607], [5.258, 7.434, 3.268], [11.331, 8.264, 8.587], [8.646, 10.698, 2.706], [5.208, 12.141, 11.629], [5.7, 11.131, 3.266], [1.734, 10.851, 7.555], [5.43, 9.95, 8.656], [8.305, 9.225, 6.55], [10.195, 11.876, 3.954], [9.561, 8.568, 2.858], [0.368, 8.815, 10.376], [5.955, 8.88, 6.649], [2.564, 7.949, 9.735], [1.087, 6.202, 0.264], [3.226, 6.95, 11.841], [1.015, 5.089, 8.415], [11.823, 11.01, 5.376], [4.952, 3.481, 10.114], [2.819, 11.517, 11.032], [0.664, 2.398, 11.45], [0.355, 6.191, 4.568], [11.475, 0.464, 11.825], [11.225, 2.301, 3.225], [2.61, 6.657, 7.621], [8.536, 6.749, 10.773], [1.59, 8.966, 2.26], [1.504, 6.509, 2.599], [10.529, 2.525, 9.02], [7.271, 3.95, 3.55], [9.26, 6.964, 1.21], [5.893, 1.978, 12.247], [0.254, 11.164, 10.564], [1.16, 2.46, 1.365], [2.547, 0.693, 4.014], [12.311, 8.236, 0.23], [1.883, 1.102, 10.014], [8.122, 0.193, 4.859], [11.945, 2.449, 6.162], [3.897, 4.614, 5.592], [9.129, 8.88, 8.707], [7.747, 2.491, 5.363], [10.615, 6.027, 5.595], [0.084, 9.306, 6.853], [1.757, 2.83, 4.202], [8.763, 11.599, 6.909], [2.566, 9.322, 4.435], [5.709, 6.477, 6.819], [4.936, 8.086, 0.923], [6.152, 12.03, 9.447], [6.461, 6.452, 0.362], [5.129, 10.477, 1.035], [5.851, 3.162, 6.638], [4.161, 4.752, 12.066], [9.774, 2.461, 6.824], [11.777, 11.989, 1.668], [8.238, 2.024, 12.235], [11.257, 6.021, 7.899], [3.646, 5.803, 3.45], [6.877, 6.195, 4.528], [0.319, 4.656, 10.753], [8.439, 11.757, 9.262]]}}, "run_times": ["melt and quenches on learned NEPs in LAMMPS, and an anneal on PET-MAD-S 1.6, 6 runs (105 to 108 atoms): 3,809 to 4,463 s each on 4 vCPUs (AMD EPYC).", "r²SCAN+rVV10 relaxation in VASP, 6 runs (105 to 108 atoms): 704 to 1,943 s each on 16 vCPUs (AMD EPYC, Intel Xeon).", "r²SCAN response to a field in VASP, 3 runs (105 to 108 atoms): 1,631 to 4,186 s each on 16 vCPUs (AMD EPYC).", "r²SCAN+rVV10 force constants in VASP, 3 runs (105 to 108 atoms): 809 to 1,386 s each on 16 vCPUs (AMD EPYC).", "r²SCAN+rVV10 elastic constants in VASP, 6 runs (105 to 108 atoms): 846 to 1,785 s each on 16 vCPUs (AMD EPYC, Intel Xeon).", "HSE06 levels in VASP, 4 runs (105 to 108 atoms): 172 to 218 s each on 16 vCPUs (AMD EPYC).", "r²SCAN optical spectrum in VASP, 4 runs (105 to 108 atoms): 563 to 827 s each on 16 vCPUs (AMD EPYC, Intel Xeon).", "r²SCAN response to a field in VASP (again, by damped steps, as the Born charges had missed their sum rule) (105 atoms): 3,901 s on 16 vCPUs (AMD EPYC).", "r²SCAN response to a field in VASP, with no result: 116 s on 16 vCPUs (AMD EPYC)."]}